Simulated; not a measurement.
{"formula": "Sr5Ga2Ge", "space_group": "I4/mcm", "property": "magnetic ground state among collinear orders", "method": {"name": "r²SCAN", "program": "dft", "known_error": "On metals with no moment on V to Ni or in an f shell in our tests, it told rightly whether a magnet has a net moment or is an antiferromagnet in 4 of 7, gave moments to 7 of 18 that have no magnetic order, and made weak magnets' moments several times too large. Its competing phases and elements may have used any of our builds. Put on one zero, their energies agreed within 0.13 meV per atom in nine of ten, but about one magnetic run in fifty ended in another state."}, "notes": ["The moments are spins alone, and a site's is that within a sphere whose radius is about 0.4 of its atom's shortest bond.", "A label such as Sr1 counts that element's sites, in the structure's order.", "The polarisation is averaged over about 0.1 eV."], "caution": "Some of these results are doubtful; see the notes after them.", "values": {"magnetic_order": "ferromagnetic", "kind_of_order_is_decided_in_this_method": false, "net_moment_μB_per_formula_unit": 1.45, "magnetisation_T": 0.062, "site_moments_μB": {"Sr1": 0.03, "Sr2": 0.07, "Ga": 0.04}, "spin_polarisation_at_fermi_level_percent": 62, "list_of_orders": [{"order": "parallel spins", "energy_meV_per_magnetic_atom": 0}, {"order": "no moments", "energy_meV_per_magnetic_atom": 16.4}]}, "structure": {"cell": {"a": 8.262, "c": 15.976}, "sites": [["Sr", "4c", 0, 0, 0], ["Sr", "16l", 0.1803, 0.6803, 0.145], ["Ga", "8h", 0.395, 0.895, 0], ["Ge", "4a", 0, 0, 0.25]], "relaxed_in": "r²SCAN", "starting_structure": "a calculated one from the Alexandria database"}, "ground_state": {"method": "r²SCAN", "program": "dft", "energy_above_hull_meV_per_atom": 39}, "notes_on_the_results": {"notes": ["By their coarse meshes of k-points, the list's energies can be several meV off.", "The magnetic order is undecided, since the lowest states are too close to rank with confidence. One of them has a net moment of 0.4 μB per formula unit, and the values are for another. DFT often gives a metal weak moments that the real one lacks, so this one's may not be real.", "This is the lowest state found from seven collinear starts. The list's distances and energies, per magnetic atom, are from rougher runs with fewer k-points, on the structure relaxed from parallel spins. With the two compared states relaxed and with the full k-points, the best other state lies 16.9 meV per magnetic atom higher. Most of the moment lies outside the spheres of the atoms that count as magnetic, so these energies aren't couplings between those atoms' spins. The atoms that count as magnetic here are 4/5 of the Sr and all of the Ga."]}}